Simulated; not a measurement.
{"formula": "Sr4Bi2S", "space_group": "I4/mmm", "property": "band gap", "method": {"name": "HSE06, without phonons or spin–orbit coupling, but for the values that name the coupling", "program": "dft", "known_error": "In our tests on 56 compounds of Tl, Pb or Bi, HSE06 without spin–orbit coupling missed the measured gap by 0.5 eV on average, and was usually too wide."}, "notes": ["The change that spin–orbit coupling makes to the gap is from HSE06 made self-consistent with it.", "The gap with the coupling is the one to compare with measurement.", "In our tests on 16 gaps under 4 eV, HSE06 with the coupling was 0.2 eV narrower than measured on average, and it can be 1 eV narrower in an ionic crystal.", "The remaining notes are on the crystal's structure and ground state.", "The ground state's two gaps alone don't show whether spin–orbit coupling has inverted the bands."], "caution": "Some of these results are doubtful; see the notes after them.", "values": {"band_gap_eV": 0.88, "gap_type": "direct", "valence_top_at": "Γ", "conduction_bottom_at": "Γ", "least_direct_gap_eV": 0.88, "band_gap_with_spin_orbit_eV": 0.41, "least_direct_gap_with_spin_orbit_eV": 0.41}, "structure": {"cell": {"a": 5.476, "c": 17.468}, "sites": [["Sr", "4c", 0, 0.5, 0], ["Sr", "4e", 0, 0, 0.1757], ["Bi", "4e", 0, 0, 0.3661], ["S", "2a", 0, 0, 0]], "relaxed_in": "r²SCAN+rVV10", "starting_structure": "a calculated one from the Open Quantum Materials Database"}, "ground_state": {"method": "r²SCAN+rVV10", "program": "dft", "energy_above_hull_meV_per_atom": 77, "band_gap_eV": 0.86, "band_gap_with_spin_orbit_eV": 0.46, "magnetic_order": "none"}, "notes_on_the_results": {"notes": ["In so narrow a gap the coupling may have inverted the bands, which this calculation doesn't check."]}, "run_times": {"this_property": ["HSE06 single point with band energies (7 atoms, 75 k-points, bands at 1 k-point): 15 s on 16 vCPUs (AMD EPYC).", "HSE06 single point (7 atoms, 32 k-points): 10 s on 16 vCPUs (AMD EPYC).", "HSE06+SOC single point (7 atoms, 75 k-points): 1.7 min on 16 vCPUs (AMD EPYC).", "Together these used 34 vCPU-minutes."]}}